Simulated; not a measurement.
{"formula": "CdS", "space_group": "F-43m", "property": "the elastic constants, and the bulk, shear and Young's moduli", "method": {"name": "small strains, starting from the crystal as relaxed in optB88-vdW", "program": "VASP 6.6.1", "run_in": "optB88-vdW", "as_run": ["VASP strained the relaxed crystal, in optB88-vdW."], "in_general": "The cell is strained slightly along each independent direction, its atoms are relaxed, and the elastic constants are read from the stresses, in the ground state's own method and magnetic order. The moduli are Hill's means for a dense polycrystal at 0 K. They say how a perfect crystal gives at first, and nothing of when it yields or breaks. Our DFT code, VASP or ABINIT gives the forces and stresses, and our own scripts fit the constants to them. Outside our DFT code they also relax the atoms, and they correct VASP's stress for its cutoff."}, "notes": ["VASP strained the relaxed crystal, in optB88-vdW."], "structure": {"cell": {"a": 5.904}, "sites": [["Cd", "4a", 0, 0, 0], ["S", "4c", 0.25, 0.25, 0.25]], "relaxed_in": "optB88-vdW", "starting_structure": "a measured one from the Crystallography Open Database"}, "values": {"bulk_modulus_in_GPa": 56, "shear_modulus_in_GPa": 16, "Young's_modulus_in_GPa": 43}, "notes_on_the_results": {"notes": ["Elastic constants in GPa (atoms relaxed under strains of about 1%): C₁₁ = 67.8, C₁₂ = 50.8, C₄₄ = 23.7.", "A polycrystal, by Hill's mean: bulk modulus 56.5 GPa, shear modulus 15.8 GPa, Young's modulus 43.2 GPa, Poisson's ratio 0.37."]}, "run_times": {"this_calculation": ["The learned potential PET-OMat, finite-difference Hessian to precondition DFT's relaxation, 2 runs (2 atoms): 9 s each on 4 vCPUs (AMD EPYC).", "VASP, optB88-vdW relaxation in a fixed cell for the elastic constants, 2 runs (2 atoms, 1,024 k-points, 2 steps): 37 to 57 s each on 16 vCPUs (AMD EPYC).", "Together these used 26 vCPU-minutes."]}}